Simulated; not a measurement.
{"formula": "HfGeTe4", "space_group": "Cmc2_1", "property": "pair of antisites", "of": {"defect": "Ge and Hf on each other's sites", "charge": 0}, "method": {"name": "r²SCAN+rVV10 supercell, relaxed in a fixed cell", "program": "dft", "known_error": "It wasn't checked against measurement; in our tests larger cells changed it by up to 0.52 eV, and may change it by more where the two atoms aren't neighbours or leave their sites."}, "notes": ["Two nearby atoms of unlike elements, from among Ge, Hf and Te, were exchanged in a supercell of 60 atoms that repeats every 11.0 Å, and all atoms were relaxed in the fixed cell.", "Only the neutral defect was calculated, though in a crystal with a gap a charged one may cost less.", "An element's sites are numbered in the order in which the structure lists them.", "The values leave out spin–orbit coupling.", "The remaining notes are on the crystal's structure and ground state.", "With spin–orbit coupling a gap in r²SCAN+rVV10 is usually too narrow, so it needn't be nearer the real one than the gap without."], "caution": "The crystal's structure or ground state is in some doubt; see the notes after the results.", "values": {"energy_to_exchange_two_nearby_atoms_eV": 0.76}, "structure": {"cell": {"a": 3.996, "b": 16.154, "c": 11.028}, "sites": [["Hf", "4a", 0, 0.1531, 0], ["Ge", "4a", 0, 0.2716, 0.1893], ["Te", "4a", 0, 0.1208, 0.7276], ["Te", "4a", 0, 0.2231, 0.4237], ["Te", "4a", 0, 0.3982, 0.6869], ["Te", "4a", 0, 0.4805, 0.4696]], "relaxed_in": "r²SCAN+rVV10", "starting_structure": "a measured one from the Crystallography Open Database"}, "ground_state": {"method": "r²SCAN+rVV10", "program": "dft", "energy_above_hull_meV_per_atom": 0, "magnetic_order": "none"}, "notes_on_the_results": {"notes": ["The cheapest pair that stays exchanged is Ge–Hf (2.83 Å), whose exchange takes 0.76 eV.", "The mean distance to the atoms that were nearest to each site goes from 2.72 to 2.99 Å with Hf on Ge's site (1 Ge and 3 Te, which end at 2.83 to 3.19 Å) and from 2.96 to 3.04 Å with Ge on Hf's site (1 Hf and 7 Te, which end at 2.65 to 3.43 Å). Those atoms are each site's nearest before the swap, and needn't be so afterwards. The distances that shorten by 0.4 Å or more, to under 3.6 Å, are 2 Hf–Te from 3.55 to 3.04 Å. In all, 1 Ge and 1 Hf move by 0.9 Å.", "The crystal's gap in r²SCAN+rVV10 is 0.49 eV, and the swap leaves no level deep in it, and no free electrons or holes.", "A learned potential (PET-OMat) gave DFT its first guesses, and found no other low minimum by pushing the atoms around this pair, leaving aside any in which it goes back. Also relaxed: Hf–Te4 (6.21 Å), 3.91 eV higher; another Hf–Te4 (6.21 Å), 3.91 eV higher; Hf–Te1 (4.86 Å) from its first guess, 4.37 eV higher; Hf–Te1 (4.86 Å) from a pushed guess, 4.48 eV higher; Hf–Te4 (6.38 Å), 4.56 eV higher; Hf–Te2 (2.95 Å), 4.64 eV higher; Hf–Te1 (5.09 Å) from a pushed guess, 4.66 eV higher; Hf–Te1 (5.03 Å), 4.67 eV higher; Hf–Te1 (5.09 Å) from its first guess, 5.30 eV higher; Hf–Te4 (5.93 Å), 5.36 eV higher. Hf–Te1 (3.05 Å) and Hf–Te4 (2.96 Å) don't count, since on relaxing one of the two atoms goes back to its own site. Further pairs were relaxed only with that potential, which puts Ge–Te1 (2.68 Å), Ge–Te3 (3.39 Å), Ge–Te4 (5.14 Å) and 5 more higher, though it can misrank them.", "The remaining notes are on the crystal's structure and ground state.", "In r²SCAN+rVV10, a gap as narrow as this crystal's is often half the real one, or less."]}, "run_times": {"this_property": ["The learned potential PET-OMat, relaxations of a supercell with an antisite pair, 2 runs (60 atoms): 66 s (11 defect positions) and 80 s (8 defect positions) on 16 vCPUs (AMD EPYC).", "r²SCAN+rVV10 relaxation in a fixed cell, 13 runs (60 atoms, 8 k-points): from 53 s (5 steps) to 6.5 min (spin-polarised, 11 steps) on 16 vCPUs, summing to 37 min.", "r²SCAN+rVV10 relaxation in a fixed cell, 2 runs (60 atoms, 8 k-points): 11 s (17 steps) and 11 s (20 steps) on one H100 GPU.", "r²SCAN+rVV10 single point, 4 runs: from 17 s (12 atoms, 40 k-points) to 7.2 min (60 atoms, 8 k-points, spin-polarised) on 4 vCPUs, summing to 10 min.", "r²SCAN+rVV10 single point, 8 runs (60 atoms): from 5 s (24 k-points) to 6 s (8 k-points, spin-polarised) on one H100 GPU, summing to 47 s.", "r²SCAN+rVV10 single point, 16 runs (60 atoms): from 61 s to 2.6 min (both of those: 8 k-points, spin-polarised) on 16 vCPUs, summing to 26 min.", "Together these used 18 vCPU-hours and 68 s of an H100.", "Its runs, timed or not, include those on the perfect crystal."]}}